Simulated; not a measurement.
{"formula": "Ti2WPd", "space_group": "P4/mmm", "property": "optical response and colour of a metal", "method": {"name": "r²SCAN", "program": "dft", "known_error": "In our tests on 21 metals, its reflectance near 633 nm missed the measured one by 4 percentage points in the median, but by 19 to 28 in copper, TiN and AuAl₂, and in an earlier test by 38 in VN."}, "notes": ["The spectrum is that of independent particles, without local fields or spin–orbit coupling. The free electrons' damping isn't calculated, but taken as 0.1 eV. The transitions between bands are smeared by 0.1 eV, and their lifetimes, which would smooth peaks and dips, are left out.", "A reflectance is a flat surface's at normal incidence, and the colour is that of its mirror reflection in daylight. They and ε are means over polarisations. The film is free-standing and has that mean ε, and the sunlight is AM1.5G. The sphere is far smaller than the wavelength, and a value for a range is a mean over photon energy.", "The lowest plasmon is taken as the first energy at which ε₁ rises through zero with an ε₂ under 2, or under 5 if that zero is sharp. The strongest peak of energy loss can lie far higher. Over 8 eV ε₁ often grazes zero, so the plasmon can be many eV wide, and another zero could have counted. Its energy hasn't been tested against measurement."], "structure": {"cell": {"a": 3.164, "c": 6.275}, "sites": [["Ti", "2g", 0, 0, 0.2403], ["W", "1c", 0.5, 0.5, 0], ["Pd", "1d", 0.5, 0.5, 0.5]], "relaxed_in": "r²SCAN", "starting_structure": "a calculated one from the Open Quantum Materials Database"}, "values": {"unscreened_plasma_energy_of_free_electrons_eV": 4.64, "least_unscreened_plasma_energy_over_polarisations_eV": 3.53, "polarisation_of_plasmon_and_onset": "across c", "lowest_plasmon_eV": 12.72, "interband_onset_eV": null, "reflectance_percent": {"450 nm": 55, "550 nm": 63, "633 nm": 63, "650 nm": 64}, "permittivity_at_633_nm": {"ε1": -3.6, "ε2": 32}, "interband_ε2": {"0.5 eV": 60, "0.75 eV": 53, "1 eV": 36, "1.25 eV": 33, "1.5 eV": 31, "2 eV": 31, "3 eV": 14, "5 eV": 12}, "plasmonic_quality_−ε1/ε2_at_633_nm": 0.11, "colour_CIELAB": {"L*": 83, "a*": -3, "b*": 6, "C*": 7}, "sunlight_absorbed_by_an_opaque_piece_percent": 38, "daylight_through_a_10_nm_film_percent": 15, "width_of_hyperbolic_range_eV": 0.0, "absorption_of_a_small_sphere_in_water_um2_per_um3": {"400 to 700 nm": 13, "700 to 1350 nm": 3.9}, "mean_interband_ε2_from_800_to_2500_nm": 41}, "ground_state": {"method": "r²SCAN", "program": "dft", "energy_above_hull_meV_per_atom": 0, "magnetic_order": "none"}, "notes_on_the_results": {"notes": ["The free electrons' plasma energy is 4.64 eV (5.1 across c and 3.5 along c). The plasmon is given for light polarised across c, where the crystal conducts best. That polarisation's ε₁ first rises through zero at 1.22 eV, but with an ε₂ of 35 that is too damped to count as a plasmon. The lowest zero that is sharp, or has little loss, is the plasmon at 12.72 eV.", "Up to 8 eV, the mean ε₂ of the transitions between bands has a local peak of 18 at 3.5 eV. For light polarised across c, the ε₂ of the transitions between bands is already over 1 at 0.3 eV, the lowest energy that is looked at, so no onset is given. A clear window, in which it stays under 1 just above the plasmon, is looked for only where the plasmon lies under 5 eV.", "Between 0.5 and 5 eV, a small sphere of it in water absorbs with its most prominent peak at 3.04 eV, where its cross-section for each volume is 23 μm² per μm³ and ε is −0.64 + 12i for the polarisation that absorbs most. By 5 eV that cross-section has risen further, to 44. The sphere's plasmon needs ε₁ near −3.5 and a small ε₂.", "From 3.46 eV to 3.93 eV, ε₁ is negative for one polarisation and positive for another, and that is the widest of several such stretches. But to count as hyperbolic it has to be larger in size than ε₂ in both, and no such range is 0.05 eV wide. Within that stretch it comes nearest at 3.72 eV, where ε is −1.1 + 16i across c and 1.4 + 16i along c."]}, "run_times": {"this_property": ["r²SCAN single point with independent-particle optics (4 atoms, 968 k-points, 40 empty bands, k·p interpolation between the k-points): 6.3 min on 4 vCPUs (Intel Xeon 6975P-C)."]}}